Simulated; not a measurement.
{"formula": "CuSeO3", "space_group": "Pnma", "property": "surface energy and band edges", "of": {"face": "(1 1 0)", "termination": "O, with Se at 0.10 Å, O at 0.20 Å, O at 0.41 Å and 2 Cu at 1.05 Å beneath it as cut"}, "method": {"name": "r²SCAN on a slab, with HSE06 for the band edges that are marked so", "program": "dft", "known_error": "Magnets with a gap are untested, and on ten faces of other crystals ionisation energies were on average 0.8 eV too low in r²SCAN and 0.4 eV off in HSE06, and up to 1.7 and 1.1 too low."}, "notes": ["The slab was started in the crystal's magnetic order, and no other was tried at the face.", "The band edges are the crystal's own, and leave out the face's states in the gap.", "The moments are sizes, for each element's outermost atoms, however deep those lie. Each is within a sphere whose radius is about 0.4 of its atom's shortest bond, so a change in that bond at the face changes the value by that alone.", "The slab's atoms weren't shaken in DFT, so any distortion that orders the orbitals at the face may have been missed. In our tests with a U on six faces whose ions have a choice of orbitals, shaking lowered two surface energies, by 12 and 23%.", "The slab is bare and stoichiometric. A learned potential (PET-OMat) chose its cut and starting positions, from which r²SCAN relaxed it, with its middle held. A reconstruction may have been missed.", "The remaining notes are on the crystal's structure and ground state.", "A real form can lie above another if it is made at high pressure or temperature. DFT can also misrank two forms, as r²SCAN puts rutile above anatase, and hcp Co above bcc.", "r²SCAN binds monovalent Cu in oxides too weakly against divalent Cu and the metal, by about 0.1 eV for each Cu atom in our test against measurement. So it makes Cu₂O unstable against CuO and Cu, though the real one is stable.", "r²SCAN can choose the wrong magnetic order, or give one to a crystal that really has none."], "caution": "The crystal's structure or ground state is in some doubt; see the notes after the results.", "values": {"surface_energy_J_per_m2": 0.52, "ionisation_energy_eV": 6.72, "electron_affinity_eV": 5.64, "ionisation_energy_hse06_eV": 7.64, "electron_affinity_hse06_eV": 4.52, "gap_at_face_eV": 0.95, "empty_surface_states_below_conduction_bottom_eV": 0.13, "tensile_surface_stress_averaged_over_directions_N_per_m": 1.0, "outer_atoms_move_out_from_slab_middle_A": {"O": -0.08}, "moment_within_spheres_of_topmost_atoms_μB": {"Cu": 0.62}, "their_moment_within_spheres_in_the_crystal_μB": {"Cu": 0.66}}, "structure": {"cell": {"a": 6.073, "b": 7.24, "c": 5.356}, "sites": [["Cu", "4a", 0, 0, 0], ["Se", "4c", 0.0453, 0.25, 0.4937], ["O", "4c", 0.068, 0.25, 0.1664], ["O", "8d", 0.2056, 0.0685, 0.5846]], "relaxed_in": "r²SCAN", "starting_structure": "a calculated one from the Materials Project", "slab": {"atoms": 100, "thickness_A": 23.3, "surface_cell": {"a": 5.36, "b": 9.45, "gamma": 90.0}}}, "ground_state": {"method": "r²SCAN", "program": "dft", "energy_above_hull_meV_per_atom": 16, "magnetic_order": "ferromagnetic"}, "notes_on_the_results": {"notes": ["The cut breaks 7.9 Cu–O (1.91 to 2.06 Å) bonds per nm², besides 4.0 Cu–O (2.60 Å) contacts, for the two new faces together.", "The remaining notes are on the crystal's structure and ground state.", "The crystal lies 16 meV per atom above another structure of this formula, one from the Materials Project in space group Pbca.", "Without a U, the gap in r²SCAN of a compound with moments on an open d shell can be several times too narrow."]}, "run_times": {"this_property": ["The learned potential PET-OMat, first guess at the structure, which DFT may not use (20 atoms): 13 s on 4 vCPUs (AMD EPYC).", "The learned potential PET-OMat, screening and relaxations of candidate slabs, 4 runs: from 74 s (at most 96 atoms, 1 face) to 5.5 min (at most 96 atoms, 12 faces) on 16 vCPUs (Intel Xeon), summing to 11 min.", "r²SCAN relaxation in a fixed cell, 6 runs (spin-polarised, cell with vacuum): from 52 s (40 atoms, 9 k-points, 6 steps) to 4.0 min (100 atoms, 15 k-points, 5 steps) on 16 vCPUs (AMD EPYC), summing to 12 min.", "r²SCAN single point, 12 runs (spin-polarised): from 15 s (20 atoms, 140 k-points) to 3.7 min (100 atoms, 18 k-points, cell with vacuum) on 16 vCPUs, summing to 13 min.", "r²SCAN single point with band energies, 3 runs (spin-polarised, cell with vacuum): from 2.0 min (60 atoms, 20 k-points, bands at 16 k-points) to 9.0 min (100 atoms, 18 k-points, bands at 18 k-points) on 16 vCPUs (AMD EPYC), summing to 15 min.", "r²SCAN single point with band energies (20 atoms, 36 k-points, bands at 1 k-point, spin-polarised): 15 s on 4 vCPUs (AMD EPYC).", "HSE06 single point with band energies (20 atoms, 36 k-points, bands at 2 k-points, spin-polarised): 78 s on 16 vCPUs (Intel Xeon).", "HSE06 single point, 3 runs (spin-polarised, cell with vacuum): from 3.9 min (40 atoms, 9 k-points) to 6.2 min (60 atoms, 6 k-points) on 16 vCPUs (AMD EPYC), summing to 15 min.", "Together these used 18 vCPU-hours.", "These runs were for 3 cuts of its faces together."]}}